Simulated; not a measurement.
{"formula": "Fr2NaRhF6", "space_group": "Fm-3m", "property": "refractive index and optical absorption", "method": {"name": "r²SCAN by independent particles, moved to HSE06's gap, without excitons, local fields, phonons or spin–orbit coupling", "program": "dft", "known_error": "In our tests on 54 crystals with direct gaps over 1.2 eV, it missed the refractive index measured below the gap by 3% on average, while Abbe numbers were about a quarter too high, and absorption near the edge was often only half the measured."}, "notes": ["If this gap lies between the filled and the empty d levels of Rh, excitations within that shell can absorb light far below it.", "The onsets share the error of HSE06's gap. In our tests on 13 compounds of Ru, Rh or Os without moments, to which it gave under 2.3 eV, HSE06's gap was always wider than the measured one, by 0.35 eV on average.", "The remaining notes are on the crystal's structure and ground state.", "Nearly all the compounds of Fr from which the hull is built are copies of like elements' compounds, so a missing competing phase is likelier than usual.", "In our tests on compounds of Rh, Ir, Pd, Pt or Au with oxygen or a halogen, the gap in r²SCAN was typically 30 to 50% narrower than HSE06's, which may itself be too wide.", "With spin–orbit coupling a gap in r²SCAN is usually too narrow, so it needn't be nearer the real one than the gap without."], "caution": "Some of these results are doubtful; see the notes after them.", "values": {"refractive_index_at_long_wavelengths": 1.62, "electronic_permittivity": 2.62, "refractive_index_at_589_nm": 1.63, "abbe_number": 66, "onset_of_direct_absorption_at_1_per_μm_eV": 7.19, "onset_above_band_gap_eV": 2.84, "onset_of_direct_absorption_at_10_per_μm_eV": 7.31, "direct_absorption_at_589_nm_per_μm": 0, "efficiency_of_an_ideal_solar_cell_0.5_μm_thick_by_direct_absorption_percent": 0.0}, "structure": {"cell": {"a": 8.871}, "sites": [["Fr", "8c", 0.25, 0.25, 0.25], ["Na", "4a", 0, 0, 0], ["Rh", "4b", 0.5, 0.5, 0.5], ["F", "24e", 0.2738, 0, 0]], "relaxed_in": "r²SCAN", "starting_structure": "a guess, made by putting other elements into another crystal's structure, with its cell estimated from like compounds, by learned potentials and a fit to DFT's volumes"}, "ground_state": {"method": "r²SCAN", "program": "dft", "energy_above_hull_meV_per_atom": 0, "magnetic_order": "none"}, "notes_on_the_results": {"notes": ["Every transition is moved up by 1.87 eV, which makes the least direct gap 4.38 eV, as in HSE06. The band gap in HSE06 is 4.35 eV, and without phonons nothing is absorbed between the two.", "The transition across r²SCAN's least direct gap, at X, is forbidden or nearly so: its Kane energy 2|p|²/m is under 0.01 eV. No transition at that point up to 3.0 eV higher has a mean Kane energy of 1 eV.", "Direct absorption that is under 1 per μm, but can still matter in a thick piece, begins at the least direct gap of 4.38 eV.", "Up to 11 eV, the mean ε₂, smoothed by 0.1 eV, has peaks of 1.5 at 7.9 eV and 8.5 at 8.7 eV.", "Spin–orbit coupling, which is left out, narrows the least direct gap by 0.11 eV, and may move the onsets by as much."]}, "run_times": {"this_property": ["HSE06 single point (10 atoms, 4×4×4 k-mesh): 17 s on 16 vCPUs (Intel Xeon).", "r²SCAN single point with independent-particle optics, 2 runs (10 atoms, 5×5×5 k-mesh): 13 s (1 k-point for the optics, 23 empty bands) and 91 s (41 empty bands, k·p interpolation between the k-points) on 4 vCPUs (Intel Xeon).", "Together these used 11 vCPU-minutes."]}}